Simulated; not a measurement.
{"formula": "Sr2LaSb2", "space_group": "P-3m1", "property": "magnetic moments under pressure", "method": {"name": "r²SCAN+rVV10, from cells of slightly less and more volume with the shape and atoms relaxed, at 0 K", "program": "dft", "known_error": "In our tests of r²SCAN on three strongly magnetic metals, the net moment's fall with pressure was within 12% of the measured one in two of them, but three times too small in YFe₂, and in 29 crystals whose d ln m/d ln V was 1 or more, another meta-GGA found no magnetic order in half, and typically differed by a factor of two in the rest."}, "notes": ["The values leave out spin–orbit coupling."], "caution": "The crystal's structure or ground state is in some doubt; see the notes after the results.", "structure": {"cell": {"a": 5.078, "c": 8.366}, "sites": [["La", "1a", 0, 0, 0], ["Sr", "2d", "1/3", "2/3", 0.3614], ["Sb", "2d", "1/3", "2/3", 0.7956]], "relaxed_in": "r²SCAN+rVV10", "starting_structure": "a guess, made by putting other elements into a known structure and scaling its cell"}, "values": {"log_moment_slope_with_log_volume": 0.94, "hydrostatic_bulk_modulus_GPa": 37.0}, "ground_state": {"method": "r²SCAN+rVV10", "program": "dft", "energy_above_hull_meV_per_atom": 161, "magnetic_order": "ferromagnetic", "kind_of_order_is_decided_in_this_method": false}, "notes_on_the_results": {"notes": ["With 2% less and more volume (steps of 0.02 in ln V), and the shape and atoms relaxed, in the same magnetic order, the pressure changes by +0.77 and −0.71 GPa, which is a bulk modulus of 37.0 GPa. Each 1% of volume changes a by 0.21% and c by 0.58%.", "The integral of the spin density's size, which is 0.12 μB per atom, changes by −2.02% when squeezed and by +1.76% when stretched, so d ln m/d ln V is 0.94. The net moment changes by −0.010 and +0.009 μB per formula unit.", "The remaining notes are on the crystal's structure and ground state.", "DFT often gives a metal weak moments that the real one lacks, so this one's may not be real."]}, "run_times": {"this_property": ["r²SCAN+rVV10 relaxation in a fixed cell, 5 runs (5 atoms, 576 k-points, spin-polarised): from 10 s (1 step) to 30 s (4 steps) on 16 vCPUs (AMD EPYC), summing to 96 s."]}}